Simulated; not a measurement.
{"property": "binding of a point defect to a dislocation", "host": "SiC", "host_structure": "zinc-blende", "dislocation": "30° Shockley partial", "burgers_vector": "1/6⟨112⟩, 1.78 Å long", "line": "⟨110⟩", "glide_plane": "{111}", "core": "Si core", "form": "glide set, with its core atoms paired along the line", "defect": "interstitial Li", "series": ["Interstitials at the 30° Shockley partial (Si core) in 3C-SiC, by defect", "Interstitial Li at the dislocations of 3C-SiC, by dislocation"], "definition": "The defect's energy in the perfect crystal less that at its best place found at the core, each over the same cell without it, so that a positive value means attraction. The defect is defined by the atoms added and removed, and may take any shape. The main value has the Fermi level at the middle of each method's own gap, and on each side the charge that HSE06 makes stable there, among those found. The cores' own bands keep their filling.", "cell": "A periodic cell of 576 atoms, 12.3 Å long along the line, has two straight dislocations of opposite sign, joined by a ribbon of intrinsic stacking fault. Each lies 15 Å from the nearest other, and the cell was strained to cancel its mean stress, except along the line. The two cores are chemically unlike. One dislocation takes the defect.", "method": "Plane-wave PAW DFT in our DFT code, at 0 K, with no vibrations or spin–orbit coupling. Every run has a cutoff of 330 eV (the middle of its fade, and below the program's default for many elements) and Gaussian smearing of 0.01 eV. r²SCAN relaxed the structures, at its own lattice. The values in HSE06 and a dielectric-dependent r²SCAN hybrid (15.3% exact exchange, which is 1/ε∞ in r²SCAN) are single points on those. Each supercell's energy follows our DFT code's search for lower electronic states, magnetic ones included. The reference is a perfect supercell of 576 atoms with the same length along the line. Forces are under 0.02 eV/Å, at the k-point (¼, ¼, ¼). Charged cells have Kumagai and Oba's correction, with r²SCAN's static permittivity (a mean of 9.8), and the two cells are aligned by the potential at the atoms farthest from the cores. A charge counts only where our own test finds its carriers bound to the defect, and not spread through the cell or along a core. A carrier that only a hybrid's own relaxation would trap is missed.", "search": "At the core the learned potential PET-MAD made 96 relaxations, from unlike hollows and other places and from random leaps. At each charge of the main search another learned potential relaxed 76 starts. In 168 more in all, the interstitial had changed places with a near atom. DFT relaxed 16 structures: the lowest of those, and at other charges its own lowest and some with a bond opened. The perfect crystal was searched likewise, with 2 in DFT.", "known_errors": "This kind of calculation missed its small check against measurements. In Si, r²SCAN binds neutral O 44% and neutral B 90% more strongly than measured, and neutral Au 53% more weakly, though measurements average over sites. A weaker check of sites, mostly against images of nitride alloys, passed with 9 of 10: in eight cases in GaN, AlN and diamond (four from one experiment) r²SCAN puts the solute on the observed side of the core, as its size alone would, and in GaN it picks the dislocation that gathers more Al, but not the one that gathers more Mg. Binding energies in other hosts, and the charge levels, are unchecked. In 15 repeats, a cell with 1.8 times the atoms changed r²SCAN's binding by 0.025 eV (3%) on average, and by up to 0.08 eV (20%) for a charged dopant in GaAs. In 5, a longer line changed it by 0.016 eV (1%) on average. In 29 random cases, two searches from different seeds, one twice as wide and neither with exchanges of atoms, gave main values within 0.05 eV in 25. For a vacancy and an interstitial in SiC they differed by 0.6 and 0.7 eV (19 and 66%). In 6 cases the energy at some charge differed by over 0.1 eV, so the other charges and the levels are less sure. On 67 bindings in 14 semiconductors, r²SCAN in VASP differed by 0.024 eV (2%) on average, and at most by 0.18 eV (43%), for Cu in InP. That leaves out five in which VASP ended in another spin state, and those in which it gave no value. In 58 tests of r²SCAN, PBEsol and RPBE on small cells, these settings gave forces within 0.5% of those at 600 eV with the default cores.", "charge": {"at_the_core": 1, "in_the_perfect_crystal": 1}, "binding_energy_eV": {"r²SCAN": 0.83, "HSE06": 0.81, "dielectric-dependent r²SCAN hybrid": 0.82}, "agreement": "All find attraction. They span 0.02 eV, or 2% of their mean size.", "by_charge": {"+3": {"r²SCAN at the core": "4 C + 6 Si at 1.89–2.32 Å, 0.0 μB, but not stable while the clean core is neutral, so the core itself may hold these carriers", "r²SCAN in the perfect crystal": "not calculated"}, "+2": {"r²SCAN at the core": "4 C + 4 Si at 2.03–2.49 Å, 1.0 μB, but not stable while the clean core is neutral, so the core itself may hold these carriers", "r²SCAN in the perfect crystal": "not calculated"}, "+1": {"r²SCAN at the core": "4 C + 4 Si at 2.03–2.47 Å, 0.0 μB", "r²SCAN in the perfect crystal": "4 C + 6 Si at 1.89–2.27 Å, 0.0 μB", "binding_eV": {"r²SCAN": 0.83, "HSE06": 0.81}}, "0": {"r²SCAN at the core": "leaves electrons in a band", "r²SCAN in the perfect crystal": "leaves electrons in a band"}, "−1": {"r²SCAN at the core": "leaves electrons in a band", "r²SCAN in the perfect crystal": "not calculated"}}, "charge_levels": {"about": "Transitions between the charges that count, in eV above the perfect crystal's valence edge, so with no shallow, hydrogen-like ones. HSE06 has only the charges that r²SCAN makes stable in or near its gap, at the core or in the crystal. The core's are given only within the window in which the clean core stays neutral, as judged by the clean array's bands and by opening a bond to trap two carriers.", "r²SCAN": {"crystal's_gap": 1.72, "in_the_perfect_crystal": "none found", "window": [0.49, 1.72], "at_the_core": "none found", "binding_eV_with_the_Fermi_level_at_the_window's_ends": [0.83, 0.83]}, "HSE06": {"crystal's_gap": 2.23, "in_the_perfect_crystal": "none found", "window": [0.77, 2.23], "at_the_core": "none found", "binding_eV_with_the_Fermi_level_at_the_window's_ends": [0.81, 0.81]}}, "by_place": {"about": "r²SCAN's binding at each unlike place that it relaxed, with the charge +1 there and in the perfect crystal.", "columns": ["x from the core's middle (Å)", "y", "the clean site's volume (% over the crystal's)", "nearest atoms", "binding (eV)"], "rows": [[-0.1, -0.6, 5.5, "4 C + 4 Si at 2.03–2.47 Å", 0.83], [0.8, 1.4, 2.3, "4 C + 5 Si at 1.96–2.38 Å", 0.37], [-2.2, -3.4, 3.6, "4 C + 6 Si at 1.89–2.32 Å", 0.16]]}, "structures_in_r²SCAN": {"about": "Of the main states. Atoms are given in Å from the guest, with z along the line, and at the core y normal to {111}. The crystal's nearest neighbours are 1.89 Å apart. An interstitial's clean site is the six nearest atoms of the clean cell. A Löwdin charge depends on its basis, and suits only a comparison of the two places.", "clean_core": {"period_ang": 6.16, "in_6.16_ang_of_line": {"rings_of_3_4_5_or_7_atoms": {"5": 3}, "atoms_without_their_four_usual_neighbours": {"Si bonded to 3 C and 1 Si": 2}}, "shortest_and_longest_bonds_ang": {"Si–C": [1.84, 2.0], "Si–Si": [2.37, 2.37]}, "least_and_greatest_bond_angle_deg": [91, 124]}, "at_the_core": {"ang_from_the_core's_middle": 0.6, "side": "away from the extra half-plane (stretched)", "clean_site's_Voronoi_volume_percent_over_the_crystal's": 5.5, "electron's_potential_energy_at_the_clean_site_over_the_far_atoms'_eV": -0.08, "nearest_atoms": "4 C + 4 Si at 2.03–2.47 Å", "host_atoms_that_moved_over_0.3_bonds": 0, "Lowdin_charge_e": 0.79, "moment_added_to_the_cell_muB": 0.0, "charge_correction_eV": 0.1, "atoms": ["Li 0.00 0.00 0.00", "C -1.39 0.41 -1.42", "C 1.70 0.41 1.12", "C -0.26 -2.05 0.47", "C -1.46 0.40 1.63", "Si 0.16 1.30 1.86", "Si -1.29 -1.51 -1.21", "Si 1.62 -1.53 0.83", "Si 0.18 1.26 -2.12", "Si -2.36 1.06 0.09", "C 1.81 0.37 -1.95", "Si -1.25 -1.47 1.95", "Si 2.67 1.04 -0.40", "Si 1.59 -1.50 -2.28", "C -0.26 -2.07 -2.62", "C 2.48 -2.15 -0.73", "C 0.17 3.07 1.42"]}, "in_the_perfect_crystal": {"nearest_atoms": "4 C + 6 Si at 1.89–2.27 Å", "host_atoms_that_moved_over_0.3_bonds": 0, "Lowdin_charge_e": 0.78, "moment_added_to_the_cell_muB": 0.0, "charge_correction_eV": 0.1, "atoms": ["Li 0.00 0.00 0.00", "C -0.89 0.63 1.54", "C -0.89 0.63 -1.54", "C 0.00 -1.89 0.00", "C 1.78 0.63 0.00", "Si 0.92 1.31 1.60", "Si -0.93 -1.31 -1.60", "Si -0.93 -1.31 1.60", "Si 0.92 1.31 -1.60", "Si 1.85 -1.31 0.00", "Si -1.85 1.31 0.00"]}}, "run_times": ["r²SCAN relaxation of the host alone in the dipole's cell, with a search for lower electronic states, in our DFT code (576 atoms): 290 s on 16 vCPUs (AMD EPYC).", "a search of a defect's sites and shapes, with the learned potential PET-MAD, 2 runs (576 atoms): 338 to 509 s each on 16 vCPUs (AMD EPYC).", "r²SCAN relaxation of the defect in the dipole's cell, with a search for lower electronic states, in our DFT code, 16 runs (577 atoms): 19 to 43 s each on one H100.", "relaxations with a learned potential, and not DFT, 13 runs (577 atoms): 7 to 32 s each on one shared H100.", "r²SCAN relaxation of the host after the guest has left, in the dipole's cell, with a search for lower electronic states, in our DFT code (576 atoms): 19 s on one H100.", "HSE06 single point of the defect in the dipole's cell, with a search for lower electronic states, in our DFT code, 3 runs (577 atoms): 31 to 36 s each on one H100.", "HSE06 single point of the host alone in the dipole's cell, with a search for lower electronic states, in our DFT code (576 atoms): 27 s on one H200.", "r²SCAN relaxation of carriers that the clean core traps, in the dipole's cell, with a search for lower electronic states, in our DFT code, 2 runs (576 atoms): 298 to 303 s each on 16 vCPUs (AMD EPYC).", "HSE06 single point of carriers that the clean core traps, in the dipole's cell, with a search for lower electronic states, in our DFT code (576 atoms): 28 s on one H200.", "dielectric-dependent r²SCAN hybrid single point of the defect in the dipole's cell, with a search for lower electronic states, in our DFT code (577 atoms): 40 s on one H100.", "dielectric-dependent r²SCAN hybrid single point of the host alone in the dipole's cell, with a search for lower electronic states, in our DFT code (576 atoms): 38 s on one H200.", "r²SCAN relaxation of the host alone in the perfect supercell, with a search for lower electronic states, in our DFT code (576 atoms): 245 s on 16 vCPUs (AMD EPYC).", "r²SCAN relaxation of the defect in the perfect supercell, with a search for lower electronic states, in our DFT code, 2 runs (577 atoms): 19 to 36 s each on one H100.", "HSE06 single point of the defect in the perfect supercell, with a search for lower electronic states, in our DFT code (577 atoms): 34 s on one H100.", "HSE06 single point of the host alone in the perfect supercell, with a search for lower electronic states, in our DFT code (576 atoms): 29 s on one H200.", "dielectric-dependent r²SCAN hybrid single point of the defect in the perfect supercell, with a search for lower electronic states, in our DFT code (577 atoms): 42 s on one H100.", "dielectric-dependent r²SCAN hybrid single point of the host alone in the perfect supercell, with a search for lower electronic states, in our DFT code (576 atoms): 36 s on one H200."]}